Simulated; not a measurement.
{"formula": "TlBe2F5", "space_group": "C2/c", "property": "elastic stiffness", "method": {"name": "r²SCAN, from the stresses under small strains with the atoms relaxed, at 0 K", "program": "dft", "known_error": "In our tests of r²SCAN on semiconductors and insulators without moments, the bulk modulus was typically 6% from the measured one (167 crystals), and the shear modulus 4%, mostly too high (57)."}, "notes": ["The values leave out spin–orbit coupling.", "The remaining notes are on the crystal's structure and ground state.", "Without spin–orbit coupling, the gap in r²SCAN of a halide of Tl or Pb is typically about 10% too narrow.", "With spin–orbit coupling a gap in r²SCAN is usually too narrow, so it needn't be nearer the real one than the gap without."], "caution": "Some of these results are doubtful; see the notes after them.", "structure": {"cell": {"a": 8.053, "b": 4.634, "c": 12.253, "beta": 91.19}, "sites": [["Tl", "4a", 0, 0, 0], ["Be", "8f", 0.1675, 0.4791, 0.2034], ["F", "4e", 0, 0.5907, 0.25], ["F", "8f", 0.1701, 0.4948, 0.5815], ["F", "8f", 0.1892, 0.1564, 0.2398]], "relaxed_in": "r²SCAN", "starting_structure": "a calculated one from the Materials Project"}, "values": {"bulk_modulus_GPa": null, "shear_modulus_GPa": null, "young_modulus_GPa": null, "poisson_ratio": null, "elastically_stable": null, "elastic_constants_GPa": null, "density_g_per_cm3": 4.61}, "ground_state": {"method": "r²SCAN", "program": "dft", "energy_above_hull_meV_per_atom": 3, "magnetic_order": "none"}, "notes_on_the_results": {"notes": ["A strain of about 1% moves atoms by up to 0.35 Å, too far for the stresses to be taken as linear in it, so there are no reliable elastic constants. The crystal is very soft along that motion, or unstable. Atoms of the site F1, counting that element's sites in the structure's order, move furthest, one of them roughly along [201], under the strain ε₂ = −1%, ε₄ = +1.5% (x along a and y in the plane of a and b).", "A linear fit to the stresses all the same gives, in GPa, C₁₁ = 63.4, C₁₂ = 16.6, C₁₃ = 17.6, C₂₂ = 54.3, C₂₃ = 17.6, C₃₃ = 24.4, C₄₄ = −16.8, C₅₅ = 8.5, C₆₆ = 23.3, C₁₅ = −2.7, C₂₅ = −0.9, C₃₅ = 1.1, C₄₆ = −0.1 (atoms relaxed under strains of about 1%, x along a and y in the plane of a and b). By those the crystal would be mechanically unstable, but such a fit can't show that it is. These numbers may be far off, and don't count as results.", "The remaining notes are on the crystal's structure and ground state.", "The crystal's relaxation began in space group P2/c with 32 atoms in the primitive cell, and ended within 0.03 Å of the higher symmetry of space group C2/c."]}, "run_times": {"this_property": ["r²SCAN relaxation in a fixed cell for the elastic constants, 8 runs (16 atoms, 80 k-points): from 11 s (4 steps) to 55 s (9 steps) on 16 vCPUs, summing to 3.0 min."]}}